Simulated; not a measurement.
{"formula": "Mg3HfCo8", "space_group": "P3m1", "property": "relaxed structure and formation energy", "method": {"name": "r²SCAN", "program": "dft", "known_error": "On magnetic metals in our tests, it missed measured formation enthalpies by 0.08 eV per atom and volumes by 2% on average. Its competing phases and elements may have used any of our builds. Put on one zero, their energies agreed within 0.13 meV per atom in nine of ten, but about one magnetic run in fifty ended in another state."}, "notes": ["A learned potential took the relaxation's first steps, and DFT finished it. No distortion of lower symmetry was looked for, except any that an order of spins or orbitals brings, so the crystal may be unstable against one.", "The values with spin–orbit coupling rest on a further run, with no atom moved and the spins started along c. All the others leave it out.", "The hull is built from a list of measured and predicted phases of these elements, in the same method. Most of those were relaxed by a learned potential and then loosely by DFT, which in a few left the potential's cell as it was.", "In our tests the cohesive energies of 22 transition metals missed by 0.4 eV per atom on average, and a compound carries its elements' errors in proportion.", "The states at the Fermi level are averaged over about 0.1 eV.", "A label such as Mg1 counts that element's sites, in the structure's order.", "Our list of phases has no other structure of this formula, so none was compared.", "r²SCAN puts the magnetic metals Cr, Fe and Co too low in energy beside many of their compounds, so one that has been made can seem unstable, most of all where that element is among its competing phases. In our tests, the formation energies of CoSb, Co₂P, Zr₂Co, HfCo₂, FeGe, FeSi and Cr₃Si lay about 0.1 to 0.2 eV per atom above measured ones, but those of Pt's alloys with Cr or Fe (CrPt₃, FePt, FePt₃ and Fe₃Pt) lay about as far below.", "r²SCAN can give a metal moments that are too large, or that the real one lacks, and can choose the wrong order."], "values": {"formation_energy_eV_per_atom": -0.072, "energy_above_hull_meV_per_atom": 13, "cohesive_energy_eV_per_atom": 4.18, "band_gap_eV": 0.0, "states_at_fermi_level_per_eV_per_atom": 0.79, "unenhanced_sommerfeld_coefficient_mJ_per_K2_per_mol_of_atoms": 1.86, "density_g_per_cm3": 7.54, "volume_Å3_per_atom": 13.27, "magnetic_order": "ferromagnetic", "kind_of_order_is_decided_in_this_method": true, "net_moment_μB_per_formula_unit": 11.91, "formation_energy_with_spin_orbit_eV_per_atom": -0.073, "band_gap_with_spin_orbit_eV": 0.0, "states_at_fermi_level_with_spin_orbit_per_eV_per_atom": 0.78, "dimensions_of_bonding": 3, "is_polar": true, "nearest_neighbours_Å": {"Co–Co": 2.37, "Mg–Co": 2.77, "Hf–Co": 2.81}, "neighbours": {"Mg1": "12 Co (6 at 2.80, 3 at 2.84 and 3 at 2.87 Å), 1 Mg at 2.92 Å and 3 Hf at 2.99 Å", "Mg2": "12 Co (3 at 2.80, 3 at 2.83 and 6 at 2.85 Å) and 4 Mg (1 at 2.92 and 3 at 2.93 Å)", "Mg3": "12 Co (3 at 2.77, 3 at 2.82 and 6 at 2.87 Å), 3 Mg at 2.93 Å and 1 Hf at 2.99 Å", "Hf": "12 Co (6 at 2.81 and 6 at 2.84 Å) and 4 Mg at 2.99 Å", "Co1": "6 Co (3 at 2.42 and 3 at 2.45 Å) and 6 Mg (3 at 2.82 and 3 at 2.83 Å) [icosahedron]", "Co2": "6 Co at 2.42 Å, 3 Hf at 2.84 Å and 3 Mg at 2.84 Å [icosahedron]", "Co3": "6 Co (2 at 2.38, 1 at 2.42 and 3 at 2.45 Å), 5 Mg (1 at 2.77, 2 at 2.80 and 2 at 2.85 Å) and 1 Hf at 2.84 Å [icosahedron]", "Co4": "6 Co (2 at 2.37, 2 at 2.42 and 2 at 2.46 Å), 4 Mg (1 at 2.80 and 3 at 2.87 Å) and 2 Hf at 2.81 Å [icosahedron]"}, "lowest_mixture_of_other_formulas": [{"formula": "Hf6Co23", "space_group": "Fm-3m", "share_of_atoms": 0.403, "formation_energy_eV_per_atom": -0.211, "structure_is_from": "the Materials Project"}, {"formula": "Co", "share_of_atoms": 0.347}, {"formula": "Mg", "share_of_atoms": 0.25}], "energy_above_that_mixture_meV_per_atom": 13}, "structure": {"cell": {"a": 4.83, "c": 7.882}, "sites": [["Mg", "1a", 0, 0, 0], ["Mg", "1a", 0, 0, 0.37], ["Mg", "1b", "1/3", "2/3", 0.4847], ["Hf", "1b", "1/3", "2/3", 0.8639], ["Co", "1c", "2/3", "1/3", 0.4322], ["Co", "1c", "2/3", "1/3", 0.9295], ["Co", "3d", 0.4977, 0.5023, 0.179], ["Co", "3d", 0.8366, 0.1634, 0.6805]], "relaxed_in": "r²SCAN", "before_relaxation": {"source": "a calculated one from the Alexandria database", "space_group": "P3m1", "cell": {"a": 4.83, "c": 7.896}, "sites": [["Mg", "1a", 0, 0, 0], ["Mg", "1a", 0, 0, 0.3674], ["Mg", "1b", "1/3", "2/3", 0.4841], ["Hf", "1b", "1/3", "2/3", 0.8597], ["Co", "1c", "2/3", "1/3", 0.4323], ["Co", "1c", "2/3", "1/3", 0.9298], ["Co", "3d", 0.4964, 0.5036, 0.1778], ["Co", "3d", 0.8376, 0.1624, 0.6803]]}}, "notes_on_the_results": {"notes": ["The formation energy is relative to hcp Mg, hcp Hf and ferromagnetic fcc Co (lower in r²SCAN than its usual form).", "The relaxed crystal is itself among the listed phases, one from Alexandria."]}, "run_times": {"relaxation_and_ground_state": ["The learned potential PET-OMat, first guess at the structure, which DFT may not use (12 atoms): 9 s on 4 vCPUs (Intel Xeon).", "r²SCAN single point, 6 runs (spin-polarised): from 59 s to 16 min (both of those: 12 atoms, 243 k-points, light settings) on 4 vCPUs, summing to 29 min.", "r²SCAN single point, 5 runs (spin-polarised, light settings): from 2.2 min (12 atoms, 243 k-points) to 5.8 min (24 atoms, 144 k-points) on 16 vCPUs (AMD EPYC), summing to 20 min.", "r²SCAN relaxation (12 atoms, 288 k-points, spin-polarised, 6 steps): 28 s on 16 vCPUs (AMD EPYC).", "r²SCAN relaxation (24 atoms, 144 k-points, spin-polarised, 6 steps): 2.1 min on 4 vCPUs (Intel Xeon Platinum 8488C).", "r²SCAN single point, 6 runs (12 atoms, light settings): from 13 s (243 k-points) to 49 s (243 k-points, spin-polarised) on 4 vCPUs, summing to 3.0 min.", "r²SCAN single point, 9 runs (spin-polarised): from 19 s to 59 s (both of those: 24 atoms, 144 k-points, light settings) on 16 vCPUs (AMD EPYC), summing to 5.2 min.", "r²SCAN relaxation (12 atoms, 288 k-points, spin-polarised, 2 steps): 2.3 min on 4 vCPUs (AMD EPYC 9R45).", "r²SCAN single point with band energies (12 atoms, 700 k-points, bands at 190 k-points, spin-polarised): 61 s on 16 vCPUs (AMD EPYC).", "r²SCAN single point with density of states (12 atoms, 144 k-points, 1,152-point k-mesh for the density of states, spin-polarised): 30 s on 16 vCPUs (AMD EPYC).", "r²SCAN+SOC single point with density of states (12 atoms, 144 k-points, 1,152-point k-mesh for the density of states): 4.8 min on 16 vCPUs (AMD EPYC).", "Together these used 11 vCPU-hours."]}}